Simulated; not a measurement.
{"formula": "Ca2AuAs2", "space_group": "C2/m", "property": "orbital make-up of the electronic states", "method": {"name": "r²SCAN, with Löwdin's projections of the states", "program": "our DFT code", "known_error": "In our tests on 61 crystals, our DFT code and VASP agreed within 0.05 eV on a centre and 1 point on a share nine times in ten, but another choice of orbitals often changes a share by 10 to 60% of itself, and typically moves a centre by 0.1 eV, or by 0.3 for an early metal's d and 0.7 for a metal's p."}, "notes": ["Our DFT code projects the states on free atoms' orbitals, made orthogonal by Löwdin's method, and our own script averages over energy, so counts and shares are approximate.", "A shell's centre is the mean energy of the middle 80% of its filled states, over all its element's atoms, and its marks are the means around their 10% and 90% points. Its count includes its share of the bonds, so a formally empty shell has one too.", "Energies are from the Fermi level, and states are counted down to −12 eV, or −17 for As 4s and As 4p. A shell may have gaps between its marks, so its centre is a mean and needn't be a level. Weight in a distant band can pull a mark far out, and the centre too.", "Densities of states are of both spins, and are converged to about 5%, except beside narrow peaks and in dips. Those at the Fermi level are averaged over about 0.1 eV, so beside a steep edge they take in its tail.", "The rest of the states lies in shells that aren't named, such as most elements' outer s, or in no orbital, as between the atoms. Most metals' empty p shells aren't projected on, so their neighbours' counts and shares take in part of that weight.", "The empty d shell of Ca is projected on for the shares, and not for the counts.", "The d shell of Ca is wide enough to take in part of the neighbours' states, so its weight at the Fermi level can be too high.", "These states are calculated without spin–orbit coupling, which would split Au 5d."], "structure": {"cell": {"a": 11.257, "b": 4.309, "c": 10.664, "beta": 113.82}, "sites": [["Ca", "4i", 0.0841, 0, 0.4038], ["Ca", "4i", 0.304, 0, 0.8409], ["Au", "4i", 0.4231, 0, 0.1867], ["As", "4i", 0.0654, 0, 0.931], ["As", "4i", 0.3293, 0, 0.3693]], "relaxed_in": "r²SCAN", "starting_structure": "a calculated one from the Alexandria database"}, "values": {"filled_shells": {"Au 5d": {"electrons_per_atom": 9.7, "centre_eV": -5.66, "lower_mark_eV": -6.6, "upper_mark_eV": -4.1}, "As 4s": {"electrons_per_atom": 1.8, "centre_eV": -11.31, "lower_mark_eV": -13.5, "upper_mark_eV": -6.9}, "As 4p": {"electrons_per_atom": 4.4, "centre_eV": -3.12, "lower_mark_eV": -6.5, "upper_mark_eV": -1.2}}, "states_at_the_fermi_level_per_eV_per_atom": 0.048, "mean_states_per_eV_per_atom_in_ranges_from_the_fermi_level": {"−1.5 to 0 eV": 0.28, "−0.3 to 0 eV": 0.04, "0 to 0.3 eV": 0.15, "0 to 1.5 eV": 0.41}, "shares_at_the_fermi_level_percent": {"As 4p": 41, "Ca 3d": 22, "As 4s": 11, "Au 5d": 7, "the rest": 20}, "states_at_the_fermi_level_per_eV_per_atom_of_its_element": {"Ca 3d": 0.027, "Au 5d": 0.016, "As 4s": 0.013, "As 4p": 0.048}}, "ground_state": {"method": "r²SCAN", "program": "our DFT code", "energy_above_hull_meV_per_atom": 96, "magnetic_order": "none"}, "notes_on_the_results": {"notes": ["Within 1.5 eV of the Fermi level the density of states, per eV and atom and averaged over about 0.1 eV, is highest (0.76) at −1.15 eV. Within 1.5 eV of the Fermi level it is lowest (0.040) at −0.15 eV."]}, "run_times": {"this_property": ["Our DFT code, r²SCAN single point with density of states, 2 runs (10 atoms, 9×9×9 k-mesh, 17×17×17 k-mesh for the density of states): 2.7 to 3.2 min each on 16 vCPUs (Intel Xeon).", "Of these, the runs added for the analysis of the shells (methods run: r²SCAN) used 51 vCPU-minutes.", "Of these, the runs added for the analysis of the Fermi level (methods run: r²SCAN) used 43 vCPU-minutes.", "A calculation may also rest on runs that weren't added for it."]}}